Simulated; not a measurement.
{"series": "one dangling bond's passivants (at H116, a dangling bond on Si, backed by two Si and one O) in a stack of HfO₂/nitrided SiO₂ on Si(001), by the passivant", "what_changes": "the passivant", "about": "These values are gathered from the members' own records, and the series may have further members that aren't given here. A pair of members is compared in the methods that have both. The methods disagree on it if two put it in opposite orders, each by more than any stated margin, and it's otherwise too close to tell if one is within that margin. Signs are counted likewise. A percentage is null where the mean size is within the margin. Agreement between methods doesn't show that they're right.", "quantities": [{"quantity": "the binding energy against the free atoms or radicals, in eV, with the Fermi level at mid-gap in Si", "methods_and_checks": ["Plane-wave PAW DFT, with waves that fade out about a cutoff of 510 eV and end at 561, the one k-point (¼, ¼, ¼) and 0.01 eV of Gaussian smearing. The meta-GGA r²SCAN and the screened hybrid HSE06 each relaxed all the atoms, at a fixed lattice. The learned potential PET-MAD proposed the forms. Each defect is in its lowest held charge, and a group such as OH is whole unless a note says otherwise. A layer's band edges are calculated apart, in the same functional on a k-mesh, and lined up by the potential at its inner atoms. They are the bulk material's, and lack a thin layer's confinement, though a monolayer's are those of the lone sheet. A crystal's have r²SCAN's shift from spin–orbit coupling, which nothing else has, and a glass's lie in the tails of its bands. Against 10 measured activation energies of H₂'s reaction with dangling bonds and of the H's loss, with zero-point terms, HSE06 was 0.35 eV off on average (16% of their size). That missed our marks, but beat predicting no change between like cases. The others' mean misses were: HISS 0.36 eV (17%), r²SCAN 0.39 eV (18%). At the Si and Ge of a channel, its barriers counted from H₂ in the gas were on average 0.33 eV too low (21%), and its energies to free an H atom 0.48 eV too high (18%). Some of the measured barriers count from H₂ dissolved in the oxide, which could move that first error by 0.1 eV (6%) either way. Those are all in Si, SiGe, SiC or SiO₂, and no other material's, passivant's or step's energy was checked. r²SCAN's anharmonic X–H stretches were on average 2.6% from 12 measured ones, some of them on free surfaces. That failed our check, as it did no better between like cases than predicting no change. Against 10 measured levels of dangling bonds at Si and SiC under SiO₂, HSE06 was 0.58 eV off on average (28% of the gap). That failed our check, as it did no better between like cases than predicting no change. On Si its +1/0 levels were on average 0.31 eV too low (28%), and its 0/−1 levels 0.13 eV too high (12%). On SiC those of a C adatom over a second-layer C, which may not be the measured centre, were 2.01 eV too high (62%). Against 46 measured levels of main-group defects in bulk crystals, placed in the middle of such stacks' channels, HSE06 gave a value for 43, and was 0.13 eV off on average (7% of the gap). That missed our marks, but beat predicting no change between like cases. Against 24 measured levels of transition metals placed likewise, HSE06 was 0.18 eV off on average (13% of the gap). That passed our check. Against 9 measured levels in insulators, which are less surely assigned, HSE06 gave a value for 7, and was 0.54 eV off on average (8% of the insulator's calculated gap), mostly too low. That missed our marks, but beat predicting no change between like cases. Against 36 measured valence offsets at insulators, HSE06 was 0.73 eV off on average (36% of their size), mostly too low. That missed our marks, but beat predicting no change between like cases. HSE06's isotropic hyperfine couplings were a median of 22% from 9 measured ones. That missed our marks, but beat predicting no change between like cases."], "members": [{"member": "F", "note": "The stack was built round an H atom at this site, so a larger passivant may have less room than one that was there as the insulator grew.", "HSE06": 6.19, "HISS": 6.31, "r²SCAN": 6.32}, {"member": "H", "HSE06": 3.65, "HISS": 3.72, "r²SCAN": 3.66}], "agreement": {"margin": 0.05, "all methods": {"on_each_member's_sign": {"agree": 2, "disagree": 0}, "on_each_pair's_order": {"agree": 1, "disagree": 0}}, "HISS against HSE06": {"on_each_member's_sign": {"agree": 2, "disagree": 0}, "on_each_pair's_order": {"agree": 1, "disagree": 0}, "mean_difference": 0.095, "mean_absolute_difference_as_percent_of_the_mean_size": 1.9, "mean_absolute_difference_in_changes_between_members_as_percent_of_their_mean_size": 2.0}, "r²SCAN against HSE06": {"on_each_member's_sign": {"agree": 2, "disagree": 0}, "on_each_pair's_order": {"agree": 1, "disagree": 0}, "mean_difference": 0.07, "mean_absolute_difference_as_percent_of_the_mean_size": 1.4, "mean_absolute_difference_in_changes_between_members_as_percent_of_their_mean_size": 4.7}}}, {"quantity": "the energy that passivation takes up, in eV, with atoms exchanged with their elements and the Fermi level at mid-gap in Si", "methods_and_checks": ["Plane-wave PAW DFT, with waves that fade out about a cutoff of 510 eV and end at 561, the one k-point (¼, ¼, ¼) and 0.01 eV of Gaussian smearing. The meta-GGA r²SCAN and the screened hybrid HSE06 each relaxed all the atoms, at a fixed lattice. The learned potential PET-MAD proposed the forms. Each defect is in its lowest held charge, and a group such as OH is whole unless a note says otherwise. A layer's band edges are calculated apart, in the same functional on a k-mesh, and lined up by the potential at its inner atoms. They are the bulk material's, and lack a thin layer's confinement, though a monolayer's are those of the lone sheet. A crystal's have r²SCAN's shift from spin–orbit coupling, which nothing else has, and a glass's lie in the tails of its bands. Against 10 measured activation energies of H₂'s reaction with dangling bonds and of the H's loss, with zero-point terms, HSE06 was 0.35 eV off on average (16% of their size). That missed our marks, but beat predicting no change between like cases. The others' mean misses were: HISS 0.36 eV (17%), r²SCAN 0.39 eV (18%). At the Si and Ge of a channel, its barriers counted from H₂ in the gas were on average 0.33 eV too low (21%), and its energies to free an H atom 0.48 eV too high (18%). Some of the measured barriers count from H₂ dissolved in the oxide, which could move that first error by 0.1 eV (6%) either way. Those are all in Si, SiGe, SiC or SiO₂, and no other material's, passivant's or step's energy was checked. r²SCAN's anharmonic X–H stretches were on average 2.6% from 12 measured ones, some of them on free surfaces. That failed our check, as it did no better between like cases than predicting no change. Against 10 measured levels of dangling bonds at Si and SiC under SiO₂, HSE06 was 0.58 eV off on average (28% of the gap). That failed our check, as it did no better between like cases than predicting no change. On Si its +1/0 levels were on average 0.31 eV too low (28%), and its 0/−1 levels 0.13 eV too high (12%). On SiC those of a C adatom over a second-layer C, which may not be the measured centre, were 2.01 eV too high (62%). Against 46 measured levels of main-group defects in bulk crystals, placed in the middle of such stacks' channels, HSE06 gave a value for 43, and was 0.13 eV off on average (7% of the gap). That missed our marks, but beat predicting no change between like cases. Against 24 measured levels of transition metals placed likewise, HSE06 was 0.18 eV off on average (13% of the gap). That passed our check. Against 9 measured levels in insulators, which are less surely assigned, HSE06 gave a value for 7, and was 0.54 eV off on average (8% of the insulator's calculated gap), mostly too low. That missed our marks, but beat predicting no change between like cases. Against 36 measured valence offsets at insulators, HSE06 was 0.73 eV off on average (36% of their size), mostly too low. That missed our marks, but beat predicting no change between like cases. HSE06's isotropic hyperfine couplings were a median of 22% from 9 measured ones. That missed our marks, but beat predicting no change between like cases."], "members": [{"member": "F", "note": "The stack was built round an H atom at this site, so a larger passivant may have less room than one that was there as the insulator grew.", "HSE06": -5.41, "HISS": -5.66, "r²SCAN": -5.47}, {"member": "H", "HSE06": -1.38, "HISS": -1.45, "r²SCAN": -1.33}], "agreement": {"margin": 0.05, "all methods": {"on_each_member's_sign": {"agree": 2, "disagree": 0}, "on_each_pair's_order": {"agree": 1, "disagree": 0}}, "HISS against HSE06": {"on_each_member's_sign": {"agree": 2, "disagree": 0}, "on_each_pair's_order": {"agree": 1, "disagree": 0}, "mean_difference": -0.16, "mean_absolute_difference_as_percent_of_the_mean_size": 4.7, "mean_absolute_difference_in_changes_between_members_as_percent_of_their_mean_size": 4.5}, "r²SCAN against HSE06": {"on_each_member's_sign": {"agree": 2, "disagree": 0}, "on_each_pair's_order": {"agree": 1, "disagree": 0}, "mean_difference": -0.005, "mean_absolute_difference_as_percent_of_the_mean_size": 1.6, "mean_absolute_difference_in_changes_between_members_as_percent_of_their_mean_size": 2.7}}}]}